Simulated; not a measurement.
{"material": "amorphous Hf₇₆Al₂₄ oxynitride with 50% N", "nominal_atomic_percent": {"Al": 9.58, "Hf": 30.35, "N": 30.03, "O": 30.03}, "how_its_cells_were_made": "The learned potential PET-MAD-S 1.6 cooled 6 melts of about 98 atoms (starting temperature 4300 to 4500 K) at 95 to 99 K/ps, with its pressure corrected to DFT's, to 45% of their starting temperature, and then to 300 K in a few ps. VASP, in r²SCAN+rVV10 without spin, then relaxed each glass's atoms and volume at 0 K. Springs kept the hot anions from pairing. So fast a quench leaves more disorder than a real glass has, and the composition may really crystallise or unmix.", "cells": 6, "density": {"method": "The volume that VASP's r²SCAN+rVV10 gave after the learned potential's quench.", "known_error": "It was 4% from the measured density (root mean square) in 45 oxide glasses and dense films.", "g_per_cm3": 8.84}, "thermal_conductivity": {"method": "Calculated by the harmonic theory of Allen and Feldman, in r²SCAN+rVV10 without spin, by our plane-wave PAW DFT code. That relaxed each cell's atoms again at its volume, to 0.003 eV/Å, and found its force constants by perturbation theory, at 500 eV and Γ. They were interpolated to 4×4×4 wavevectors, with the long-ranged forces of the Born charges. A mode's diffusivity sums its couplings to the others by the heat flux, and we gave that sum's delta function a Gaussian's standard deviation of 1.2 to 1.3 meV, which is four spacings of the lower half of the modes. The modes have Bose–Einstein statistics, and the structure is frozen at every temperature. Anharmonicity, the long free paths of sound waves, any electrons' heat and a film's interfaces are left out.", "known_error": "It usually reads low, and it failed its check on films. For about 55 bulk oxide glasses at room temperature, it gave a median 0.8 of the measured value, and 0.65 to 1.1 for eight in ten. About a quarter of those were measured as diffusivities, which we multiplied by our own heat capacities. For 19 oxide and nitride films the median was 0.8 too, but that range was 0.5 to 1.6, and it predicted the changes between one laboratory's films no better than assuming none. In–Zn and In–Ga–Zn oxides read 0.45 to 0.75, and no oxide of Hf or Zr could be checked. Other temperatures are nearly unchecked, and the cold values can be much lower still, as Si₃N₄'s was at 100 K.", "numerical_tests": "In tests on three to fourteen oxide cells each, other k-points, a higher cutoff or HSE06 moved the value at 300 K by under 2%. Twice the atoms moved Al₂O₃'s by 2%, and SiO₂'s by −1 ± 8%. VASP's force constants, with our own sum, agreed within 3% in two cells.", "cautions": ["Some of these results are doubtful; see the notes after them."], "at_300_k_w_per_m_k": 0.781, "its_standard_error_over_the_cells": 0.01, "by_cell_at_300_k_w_per_m_k": {"1": 0.817, "2": 0.8, "3": 0.753, "4": 0.78, "5": 0.793, "6": 0.742}, "thermal_diffusivity_at_300_k_mm2_per_s": 0.318, "by_temperature_w_per_m_k": {"100 K": 0.366, "150 K": 0.507, "200 K": 0.624, "250 K": 0.714, "300 K": 0.781, "400 K": 0.868, "500 K": 0.917, "600 K": 0.947}, "notes_on_the_results": {"cautions": ["In cell 2, the Bragg reflections are near or over our limit for a glass, so there may be some crystalline order."]}}, "minimum_thermal_conductivity": {"method": "Cahill and Pohl's formula, for comparison, with the speeds of sound from Voigt's averages of VASP's r²SCAN+rVV10 elastic constants. For those a learned potential proposed how the ions follow a strain.", "known_error": "For about 75 oxides and nitrides, the value at 300 K was a median 1.0 times the measured one, and 0.7 to 1.6 for eight in ten. Such cells' Young's moduli average about a fifth under the measured ones, so the speeds are probably a tenth low.", "longitudinal_and_transverse_speeds_km_per_s": [5.21, 2.74], "at_300_k_w_per_m_k": 0.99, "at_high_temperature_w_per_m_k": 1.1}, "thermodynamics": {"method": "Our harmonic sums over the same r²SCAN+rVV10 modes of our DFT code, at constant volume.", "known_error": "They weren't checked against measurements. They leave out anharmonicity, expansion, the glass transition and the configurational entropy.", "heat_capacity_j_per_g_k": {"100 K": 0.113, "150 K": 0.168, "200 K": 0.214, "250 K": 0.25, "300 K": 0.277, "400 K": 0.313, "500 K": 0.334, "600 K": 0.346}, "vibrational_entropy_at_300_k_j_per_k_and_mole_of_atoms": 19.0, "zero_point_energy_mev_per_atom": 72.7}, "vibrations": {"method": "Our sums over the same harmonic r²SCAN+rVV10 modes and Allen–Feldman diffusivities of our DFT code, with the cells pooled. A participation ratio is 1 where all atoms share a mode's energy equally.", "known_error": "They weren't checked against measurements. In four cells of various glasses, VASP's wavenumbers agreed within about 5 cm⁻¹ (root mean square). So small a cell describes the lowest band poorly, and overstates a localised mode's participation ratio.", "columns": ["per cent of the modes", "their mean diffusivity in mm²/s", "per cent of the conductivity at 300 K", "their mean participation ratio at Γ", "per cent of the infrared intensity at Γ, by the Born charges of every cell"], "by_wavenumber_per_cm": {"0 to 50": [1.5, 0.89, 5.6, 0.12, 0.1], "50 to 100": [7.8, 0.46, 15.2, 0.21, 0.8], "100 to 150": [10.5, 0.35, 15.3, 0.23, 1.3], "150 to 200": [8.2, 0.296, 9.9, 0.26, 2.2], "200 to 250": [6.7, 0.224, 5.9, 0.29, 4.8], "250 to 300": [5.8, 0.235, 5.1, 0.28, 8.4], "300 to 350": [5.9, 0.259, 5.4, 0.3, 9.0], "350 to 400": [6.4, 0.289, 6.1, 0.32, 10.8], "400 to 450": [6.6, 0.309, 6.3, 0.31, 11.8], "450 to 500": [7.0, 0.316, 6.3, 0.32, 12.3], "500 to 550": [6.6, 0.309, 5.3, 0.3, 10.8], "550 to 600": [5.9, 0.294, 4.1, 0.29, 9.0], "600 to 650": [4.8, 0.296, 3.0, 0.27, 5.9], "650 to 700": [4.3, 0.299, 2.5, 0.26, 3.7], "700 to 750": [4.2, 0.288, 2.1, 0.24, 3.5], "750 to 800": [3.5, 0.231, 1.2, 0.17, 2.2], "800 to 850": [2.6, 0.161, 0.6, 0.11, 1.6], "850 to 900": [1.3, 0.095, 0.1, 0.05, 1.4], "900 to 950": [0.3, 0.051, 0.0, 0.02, 0.5], "950 to 1000": [0.1, 0.021, 0.0, 0.02, 0.1]}}, "dielectric_response": {"method": "Perturbation theory in r²SCAN+rVV10 by our DFT code, on a shifted 2×2×2 mesh, with the ions' part from the harmonic modes at Γ. One soft mode can dominate that part in a cell, so these are medians over every cell.", "known_error": "These weren't themselves checked against measurements. In 356 oxide cells both constants were a median 2% above those of a method in VASP, whose static constant erred by about 25% against measured oxides. That one was 1.6 to 1.8 times too high for five of nine films with much La or Zr, and only 0.4 to 0.6 of the four highest measured constants, those of Nb₂O₅, SrTa₂O₆, LaLuO₃ and a bismuth borate.", "electronic_dielectric_constant": 5.56, "static_dielectric_constant": 22.8, "mean_born_charges_e": {"Al": 2.9, "Hf": 4.8, "N": -3.19, "O": -2.61}}, "run_times": ["r²SCAN+rVV10 relaxation, perturbation theory with a field and Allen–Feldman sums in our DFT code, 6 runs (95 to 100 atoms): 519 to 891 s each on 16 vCPUs (AMD EPYC)."]}